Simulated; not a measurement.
{"formula": "LuC2", "space_group": "I4/mmm", "property": "relaxed structure and ground state", "method": {"name": "r²SCAN0", "program": "dft", "in_general": "The crystal is relaxed with density functional theory in a plane-wave PAW code, using r²SCAN0, a hybrid of r²SCAN with a quarter of exact exchange, with spin. DFT starts from a learned potential's guess (PET-MAD or PET-OMat) where that lies near the starting structure, and from the starting structure too where the guess goes far. A few collinear magnetic orders are tried wherever a moment survives, and the relaxation keeps the starting symmetry unless such an order lowers it. All this is at 0 K, for perfectly ordered crystals, without zero-point energy, spin–orbit coupling, a Hubbard U or long-range dispersion forces. Here r²SCAN relaxes each crystal first and searches its magnetic orders. r²SCAN0 then relaxes it again on a coarser k-mesh, and its energy is corrected to the usual mesh by the change that r²SCAN shows between the two. In HSE06, where we tested it, that leaves an error of about 2 meV per atom in an insulator, and up to 20 in a metal. Where both functionals give a crystal no moments and a gap of over 0.15 eV, and r²SCAN shows that the coarser mesh displaces its structure, that is corrected in the same way."}, "notes": ["r²SCAN0 began from r²SCAN's result, and ran on a coarser k-mesh. Its energy is corrected to the usual mesh by the change that r²SCAN shows between the two, which in a metal leaves it uncertain by 5 to 20 meV per atom."], "structure": {"cell": {"a": 3.572, "c": 6.013}, "sites": [["Lu", "2a", 0, 0, 0], ["C", "4e", 0, 0, 0.393]], "relaxed_in": "r²SCAN0", "starting_structure": "a calculated one from the Materials Project", "before_relaxation": {"space_group": "I4/mmm", "cell": {"a": 3.566, "c": 6.058}, "sites": [["Lu", "2a", 0, 0, 0], ["C", "4e", 0, 0, 0.3921]]}}, "values": {"volume_Å3_per_atom": 12.79, "density_g_per_cm3": 8.61, "formation_energy_eV_per_atom": -0.268, "band_gap_eV": 0.0, "magnetic_order": "none"}, "notes_on_the_results": {"notes": ["Relaxed LuC₂: space group I4/mmm, 3 atoms in the primitive cell, 12.79 Å³ per atom, 8.61 g/cm³", "Neighbours: Lu has 10 C (2 at 2.36 and 8 at 2.61 Å) and 4 Lu at 3.57 Å. C has 1 C at 1.29 Å and 5 Lu (1 at 2.36 and 4 at 2.61 Å).", "Formation energy: −0.268 eV per atom, from hcp Lu (space group P6_3/mmc, ferromagnetic in the lowest state that our search found in r²SCAN0, unlike the real metal) and graphite (space group P6_3/mmc).", "Magnetism: no moments. No lower state with moments came from a search in r²SCAN.", "r²SCAN had relaxed the crystal to 12.70 Å³ per atom.", "Band gap (r²SCAN0): none, so it is a metal."]}, "run_times": {"this_calculation": ["r²SCAN single point, 6 runs (3 atoms): from 4 s (245 k-points, spin-polarised) to 8 s (5,488 k-points) on 4 vCPUs (AMD EPYC), summing to 34 s.", "r²SCAN relaxation (3 atoms, 972 k-points, 5 steps): 8 s on 4 vCPUs (AMD EPYC).", "r²SCAN relaxation (3 atoms, 5,488 k-points, 6 steps): 9 s on 16 vCPUs (AMD EPYC).", "r²SCAN0 relaxation (3 atoms, 600 k-points, 5 steps): 1.7 min on 16 vCPUs (AMD EPYC).", "Together these used 32 vCPU-minutes."]}}